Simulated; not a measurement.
{"formula": "PbSbF7", "space_group": "P-1", "property": "dielectric response", "method": {"name": "r²SCAN perturbation theory for the field, and r²SCAN+rVV10 finite displacements for the vibrations, at 0 K", "program": "dft", "known_error": "In our tests of r²SCAN on salts of Pb or Bi, without spin–orbit coupling, the static permittivity was typically 17% from the measured one and up to 68% (12 crystals), and no electronic permittivity under 10 was compared with a measurement."}, "notes": ["The indices and the reflectance, at normal incidence, hold well below the gap and above the vibrations, and the polarisability is by Clausius and Mossotti's relation. A single permittivity is a mean over directions, and the single index and the reflectance follow from the mean electronic permittivity. The principal indices are listed lowest first, and the birefringence is their spread.", "Tensors have x along a and y in the plane of a and b, and a Born tensor is that of the atom at its site's listed position, with a row for each direction of the field. An element's sites are numbered in the structure's order.", "The listed frequencies are harmonic, at Γ and transverse, with each degenerate set given once. Stability away from Γ wasn't calculated.", "The remaining notes are on the crystal's structure and ground state.", "Without spin–orbit coupling, the gap in r²SCAN+rVV10 of a halide of Tl or Pb is typically about 10% too narrow."], "values": {"static_permittivity": 19.1, "electronic_permittivity": 2.65, "ionic_permittivity": 16.5, "refractive_index": 1.63, "principal_refractive_indices": [1.618, 1.622, 1.641], "birefringence": 0.023, "reflectance_below_the_gap": 0.057, "electronic_polarisability_Å3_per_formula_unit": 10.3, "static_permittivity_tensor": [[35.5, -3.0, 1.56], [-3.0, 12.1, -0.74], [1.56, -0.74, 9.86]], "electronic_permittivity_tensor": [[2.68, 0, -0.02], [0, 2.62, 0], [-0.02, 0, 2.64]], "born_charges_e": [{"site": "Pb", "mean": 3.15, "tensor": [[3.43, 0.05, -0.01], [-0.03, 2.97, 0.07], [-0.11, 0.08, 3.06]]}, {"site": "Sb", "mean": 4.43, "tensor": [[4.3, -0.1, -0.18], [0.1, 4.46, -0.04], [0.05, -0.1, 4.53]]}, {"site": "F1", "mean": -1.0, "tensor": [[-1.09, -0.34, 0.09], [-0.34, -1.11, -0.01], [0.04, -0.05, -0.8]]}, {"site": "F2", "mean": -1.04, "tensor": [[-0.72, 0.02, -0.11], [0.02, -1.0, 0.48], [-0.12, 0.4, -1.42]]}, {"site": "F3", "mean": -1.01, "tensor": [[-0.89, 0.33, 0.11], [0.28, -1.17, -0.06], [0.07, 0, -0.97]]}, {"site": "F4", "mean": -1.45, "tensor": [[-2.07, 0.02, 0.07], [0.04, -0.76, -0.4], [0.05, -0.39, -1.53]]}, {"site": "F5", "mean": -1.03, "tensor": [[-1.12, -0.44, 0.11], [-0.49, -1.29, 0.12], [0.12, 0.2, -0.68]]}, {"site": "F6", "mean": -1.03, "tensor": [[-0.95, 0.07, -0.2], [0.02, -0.72, 0.07], [-0.24, 0.09, -1.42]]}, {"site": "F7", "mean": -1.02, "tensor": [[-0.9, 0.4, 0.12], [0.41, -1.39, -0.22], [0.13, -0.22, -0.76]]}], "infrared_active_frequencies_cm-1": [35, 54, 70, 102, 123, 125, 136, 178, 199, 206, 220, 248, 255, 260, 266, 292, 308, 343, 556, 568, 621, 631, 635, 646], "permittivity_that_each_adds": [8.59, 1.75, 1.96, 0.5, 0.36, 1.33, 0.26, 0.24, 0.02, 0.02, 0.08, 0.2, 0.13, 0.25, 0.24, 0.09, 0.01, 0.11, 0.0, 0.01, 0.09, 0.06, 0.1, 0.1], "other_optical_frequencies_cm-1": [41, 47, 73, 88, 93, 111, 118, 125, 142, 175, 195, 205, 213, 256, 269, 272, 294, 297, 303, 317, 321, 548, 559, 624, 634, 647, 652], "highest_polar_longitudinal_frequency_cm-1": 696}, "structure": {"cell": {"a": 4.682, "b": 7.351, "c": 7.562, "alpha": 106.57, "beta": 102.34, "gamma": 90.37}, "sites": [["Pb", "2i", 0.1668, 0.3529, 0.295], ["Sb", "2i", 0.352, 0.1832, 0.7824], ["F", "2i", 0.049, 0.0551, 0.8398], ["F", "2i", 0.1124, 0.1857, 0.5456], ["F", "2i", 0.2093, 0.4188, 0.8987], ["F", "2i", 0.2809, 0.5641, 0.5916], ["F", "2i", 0.3458, 0.6858, 0.2743], ["F", "2i", 0.4126, 0.8016, 0.976], ["F", "2i", 0.4838, 0.9458, 0.6688]], "relaxed_in": "r²SCAN+rVV10", "starting_structure": "a calculated one from the Materials Project"}, "ground_state": {"method": "r²SCAN+rVV10", "program": "dft", "energy_above_hull_meV_per_atom": 0, "magnetic_order": "none"}, "notes_on_the_results": {"notes": ["Of the 16.5 that the ions add to the mean permittivity, 8.59 comes from the vibration at 35 cm⁻¹ (kinetic energy 53% Pb, 26% F and 21% Sb), 1.96 from that at 70 cm⁻¹ (43% F, 42% Pb and 15% Sb) and 1.75 from that at 54 cm⁻¹ (45% Pb, 34% F and 20% Sb). The polar vibrations' mean frequency, weighted by what each adds and taken over inverse squares, is 45 cm⁻¹.", "The lowest optical vibration's kinetic energy is 53% Pb, 26% F and 21% Sb, and the highest one's 79% F and 21% Sb.", "The structure's symmetry forbids piezoelectricity."]}, "run_times": {"this_property": ["r²SCAN+rVV10 finite-difference Γ-point phonons with their ground state (18 atoms, 45 k-points): 2.9 min on 16 vCPUs (AMD EPYC).", "r²SCAN DFPT permittivity and Born charges with their ground state (18 atoms, 45 k-points, further k-points of its own for the field's response): 16 s on 16 vCPUs (AMD EPYC).", "Together these used 50 vCPU-minutes."]}}